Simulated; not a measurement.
{"series": "Core levels after adsorption of HfCl4 on Ru(0001)", "what_changes": "how the surface is ended", "about": "These values are gathered from the members' own records, and the series may have further members that aren't given here. A pair of members is compared in the methods that have both. The methods disagree on it if two put it in opposite orders, each by more than any stated margin, and it's otherwise too close to tell if one is within that margin. Signs are counted likewise. A percentage is null where the mean size is within the margin. Agreement between methods doesn't show that they're right.", "quantities": [{"quantity": "Hf 4f7/2 binding energy from the Fermi level, in eV", "methods_and_checks": ["Plane-wave PAW DFT in VASP 6.6.1, as the difference of total energies with and without a core hole, corrected on a surface for the hole's periodic images. Each functional takes the same structure, which r²SCAN+rVV10 in our DFT code relaxed, mostly from a learned potential's proposal. Each element's binding energies are tied to one measured line, so the functionals' agreement on their size shows little, and it's their changes between members that test them. The runs have a frozen core, and on our test molecules r²SCAN's 2p shifts of Al, Si, P and S were on average 6 to 7% larger than all-electron PySCF's, by up to 0.6 eV, and some metals' were off by as large a share or more. A small shift whose initial- and final-state parts nearly cancel can be off by a larger one. A member with unlike atoms of an element gives the sort that its note names. Unless the quantity names an element, that atom can be of another element from one member to the next, as the one that binds comes first. Outside metals each face has its own zero, its vacuum level, so a change of binding energy between faces includes that of their potentials, and spectra wouldn't show it as it stands. Members can differ in their site and coverage, and their own records have the known errors."], "members": [{"member": "bare Ru(0001)", "note": "4f7/2 of Hf in HfCl4, bonded to 4 Cl, and to 2 Ru of the surface; its sort is unchecked against measurements", "r²SCAN": 15.57, "RPBE": 15.44, "PBEsol": 15.34}, {"member": "Ru(0001), with a quarter layer of O in hcp hollows (2×2)", "note": "4f7/2 of Hf in HfCl4, bonded to 4 Cl, and to O of the surface; its sort is unchecked against measurements", "r²SCAN": 16.25, "RPBE": 16.04, "PBEsol": 15.92}], "agreement": {"margin": 0.1, "all methods": {"on_each_member's_sign": {"agree": 2, "disagree": 0}, "on_each_pair's_order": {"agree": 1, "disagree": 0}}, "RPBE against r²SCAN": {"on_each_member's_sign": {"agree": 2, "disagree": 0}, "on_each_pair's_order": {"agree": 1, "disagree": 0}, "mean_difference": -0.17, "mean_absolute_difference_as_percent_of_the_mean_size": 1.1, "mean_absolute_difference_in_changes_between_members_as_percent_of_their_mean_size": 11.8}, "PBEsol against r²SCAN": {"on_each_member's_sign": {"agree": 2, "disagree": 0}, "on_each_pair's_order": {"agree": 1, "disagree": 0}, "mean_difference": -0.28, "mean_absolute_difference_as_percent_of_the_mean_size": 1.8, "mean_absolute_difference_in_changes_between_members_as_percent_of_their_mean_size": 14.7}}}, {"quantity": "shift from free HfCl4's Hf bonded to 4 Cl, in eV", "methods_and_checks": ["Plane-wave PAW DFT in VASP 6.6.1, as the difference of total energies with and without a core hole, corrected on a surface for the hole's periodic images. Each functional takes the same structure, which r²SCAN+rVV10 in our DFT code relaxed, mostly from a learned potential's proposal. Each element's binding energies are tied to one measured line, so the functionals' agreement on their size shows little, and it's their changes between members that test them. The runs have a frozen core, and on our test molecules r²SCAN's 2p shifts of Al, Si, P and S were on average 6 to 7% larger than all-electron PySCF's, by up to 0.6 eV, and some metals' were off by as large a share or more. A small shift whose initial- and final-state parts nearly cancel can be off by a larger one. A member with unlike atoms of an element gives the sort that its note names. Unless the quantity names an element, that atom can be of another element from one member to the next, as the one that binds comes first. Outside metals each face has its own zero, its vacuum level, so a change of binding energy between faces includes that of their potentials, and spectra wouldn't show it as it stands. Members can differ in their site and coverage, and their own records have the known errors."], "members": [{"member": "bare Ru(0001)", "note": "4f7/2 of Hf in HfCl4, bonded to 4 Cl, and to 2 Ru of the surface; counted from free HfCl4's Hf bonded to 4 Cl; its sort is unchecked against measurements", "r²SCAN": -3.65, "RPBE": -3.61, "PBEsol": -3.37}, {"member": "Ru(0001), with a quarter layer of O in hcp hollows (2×2)", "note": "4f7/2 of Hf in HfCl4, bonded to 4 Cl, and to O of the surface; counted from free HfCl4's Hf bonded to 4 Cl; its sort is unchecked against measurements", "r²SCAN": -2.81, "RPBE": -2.85, "PBEsol": -2.67}], "agreement": {"margin": 0.1, "all methods": {"on_each_member's_sign": {"agree": 2, "disagree": 0}, "on_each_pair's_order": {"agree": 1, "disagree": 0}}, "RPBE against r²SCAN": {"on_each_member's_sign": {"agree": 2, "disagree": 0}, "on_each_pair's_order": {"agree": 1, "disagree": 0}, "mean_difference": 0.0, "mean_absolute_difference_as_percent_of_the_mean_size": 1.2, "mean_absolute_difference_in_changes_between_members_as_percent_of_their_mean_size": 9.5}, "PBEsol against r²SCAN": {"on_each_member's_sign": {"agree": 2, "disagree": 0}, "on_each_pair's_order": {"agree": 1, "disagree": 0}, "mean_difference": 0.21, "mean_absolute_difference_as_percent_of_the_mean_size": 6.5, "mean_absolute_difference_in_changes_between_members_as_percent_of_their_mean_size": 16.7}}}, {"quantity": "Cl 2p3/2 binding energy from the Fermi level, in eV", "methods_and_checks": ["Plane-wave PAW DFT in VASP 6.6.1, as the difference of total energies with and without a core hole, corrected on a surface for the hole's periodic images. Each functional takes the same structure, which r²SCAN+rVV10 in our DFT code relaxed, mostly from a learned potential's proposal. Each element's binding energies are tied to one measured line, so the functionals' agreement on their size shows little, and it's their changes between members that test them. The runs have a frozen core, and on our test molecules r²SCAN's 2p shifts of Al, Si, P and S were on average 6 to 7% larger than all-electron PySCF's, by up to 0.6 eV, and some metals' were off by as large a share or more. A small shift whose initial- and final-state parts nearly cancel can be off by a larger one. A member with unlike atoms of an element gives the sort that its note names. Unless the quantity names an element, that atom can be of another element from one member to the next, as the one that binds comes first. Outside metals each face has its own zero, its vacuum level, so a change of binding energy between faces includes that of their potentials, and spectra wouldn't show it as it stands. Members can differ in their site and coverage, and their own records have the known errors."], "members": [{"member": "bare Ru(0001)", "note": "2p3/2 of Cl in HfCl4, bonded to Hf, and to Ru of the surface; its sort is unchecked against measurements", "r²SCAN": 198.57, "RPBE": 198.6, "PBEsol": 198.61}, {"member": "Ru(0001), with a quarter layer of O in hcp hollows (2×2)", "note": "2p3/2 of Cl in HfCl4, bonded to Hf, and to Ru of the surface; its sort is unchecked against measurements", "r²SCAN": 198.58, "RPBE": 198.63, "PBEsol": 198.64}], "agreement": {"margin": 0.1, "all methods": {"on_each_member's_sign": {"agree": 2, "disagree": 0}, "on_each_pair's_order": {"agree": 0, "disagree": 0, "too_close_to_tell": 1}}, "RPBE against r²SCAN": {"on_each_member's_sign": {"agree": 2, "disagree": 0}, "on_each_pair's_order": {"agree": 0, "disagree": 0, "too_close_to_tell": 1}, "mean_difference": 0.04, "mean_absolute_difference_as_percent_of_the_mean_size": 0.0, "mean_absolute_difference_in_changes_between_members_as_percent_of_their_mean_size": null}, "PBEsol against r²SCAN": {"on_each_member's_sign": {"agree": 2, "disagree": 0}, "on_each_pair's_order": {"agree": 0, "disagree": 0, "too_close_to_tell": 1}, "mean_difference": 0.05, "mean_absolute_difference_as_percent_of_the_mean_size": 0.0, "mean_absolute_difference_in_changes_between_members_as_percent_of_their_mean_size": null}}}, {"quantity": "shift from free HfCl4's Cl bonded to Hf, in eV", "methods_and_checks": ["Plane-wave PAW DFT in VASP 6.6.1, as the difference of total energies with and without a core hole, corrected on a surface for the hole's periodic images. Each functional takes the same structure, which r²SCAN+rVV10 in our DFT code relaxed, mostly from a learned potential's proposal. Each element's binding energies are tied to one measured line, so the functionals' agreement on their size shows little, and it's their changes between members that test them. The runs have a frozen core, and on our test molecules r²SCAN's 2p shifts of Al, Si, P and S were on average 6 to 7% larger than all-electron PySCF's, by up to 0.6 eV, and some metals' were off by as large a share or more. A small shift whose initial- and final-state parts nearly cancel can be off by a larger one. A member with unlike atoms of an element gives the sort that its note names. Unless the quantity names an element, that atom can be of another element from one member to the next, as the one that binds comes first. Outside metals each face has its own zero, its vacuum level, so a change of binding energy between faces includes that of their potentials, and spectra wouldn't show it as it stands. Members can differ in their site and coverage, and their own records have the known errors."], "members": [{"member": "bare Ru(0001)", "note": "2p3/2 of Cl in HfCl4, bonded to Hf, and to Ru of the surface; counted from free HfCl4's Cl bonded to Hf; its sort is unchecked against measurements", "r²SCAN": -2.51, "RPBE": -2.56, "PBEsol": -2.35}, {"member": "Ru(0001), with a quarter layer of O in hcp hollows (2×2)", "note": "2p3/2 of Cl in HfCl4, bonded to Hf, and to Ru of the surface; counted from free HfCl4's Cl bonded to Hf; its sort is unchecked against measurements", "r²SCAN": -2.33, "RPBE": -2.38, "PBEsol": -2.19}], "agreement": {"margin": 0.1, "all methods": {"on_each_member's_sign": {"agree": 2, "disagree": 0}, "on_each_pair's_order": {"agree": 1, "disagree": 0}}, "RPBE against r²SCAN": {"on_each_member's_sign": {"agree": 2, "disagree": 0}, "on_each_pair's_order": {"agree": 1, "disagree": 0}, "mean_difference": -0.05, "mean_absolute_difference_as_percent_of_the_mean_size": 2.1, "mean_absolute_difference_in_changes_between_members_as_percent_of_their_mean_size": 0.0}, "PBEsol against r²SCAN": {"on_each_member's_sign": {"agree": 2, "disagree": 0}, "on_each_pair's_order": {"agree": 1, "disagree": 0}, "mean_difference": 0.15, "mean_absolute_difference_as_percent_of_the_mean_size": 6.2, "mean_absolute_difference_in_changes_between_members_as_percent_of_their_mean_size": 11.1}}}, {"quantity": "shift from the substrate's own line, of a surface atom that the species has changed, in eV", "methods_and_checks": ["Plane-wave PAW DFT in VASP 6.6.1, as the difference of total energies with and without a core hole, corrected on a surface for the hole's periodic images. Each functional takes the same structure, which r²SCAN+rVV10 in our DFT code relaxed, mostly from a learned potential's proposal. Each element's binding energies are tied to one measured line, so the functionals' agreement on their size shows little, and it's their changes between members that test them. The runs have a frozen core, and on our test molecules r²SCAN's 2p shifts of Al, Si, P and S were on average 6 to 7% larger than all-electron PySCF's, by up to 0.6 eV, and some metals' were off by as large a share or more. A small shift whose initial- and final-state parts nearly cancel can be off by a larger one. A member with unlike atoms of an element gives the sort that its note names. Unless the quantity names an element, that atom can be of another element from one member to the next, as the one that binds comes first. Outside metals each face has its own zero, its vacuum level, so a change of binding energy between faces includes that of their potentials, and spectra wouldn't show it as it stands. Members can differ in their site and coverage, and their own records have the known errors."], "members": [{"member": "bare Ru(0001)", "note": "3d5/2 of surface Ru bonded to 9 Ru, and to Cl and Hf of the species; its sort is unchecked against measurements", "r²SCAN": -0.25, "RPBE": -0.23, "PBEsol": -0.21}, {"member": "Ru(0001), with a quarter layer of O in hcp hollows (2×2)", "note": "3d5/2 of surface Ru bonded to 9 Ru, and to Cl of the species; its sort is unchecked against measurements", "r²SCAN": -0.31, "RPBE": -0.28, "PBEsol": -0.25}], "agreement": {"margin": 0.1, "all methods": {"on_each_member's_sign": {"agree": 2, "disagree": 0}, "on_each_pair's_order": {"agree": 0, "disagree": 0, "too_close_to_tell": 1}}, "RPBE against r²SCAN": {"on_each_member's_sign": {"agree": 2, "disagree": 0}, "on_each_pair's_order": {"agree": 0, "disagree": 0, "too_close_to_tell": 1}, "mean_difference": 0.025, "mean_absolute_difference_as_percent_of_the_mean_size": 8.9, "mean_absolute_difference_in_changes_between_members_as_percent_of_their_mean_size": null}, "PBEsol against r²SCAN": {"on_each_member's_sign": {"agree": 2, "disagree": 0}, "on_each_pair's_order": {"agree": 0, "disagree": 0, "too_close_to_tell": 1}, "mean_difference": 0.05, "mean_absolute_difference_as_percent_of_the_mean_size": 17.9, "mean_absolute_difference_in_changes_between_members_as_percent_of_their_mean_size": null}}}]}